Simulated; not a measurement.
{"formula": "NbMoSn4", "space_group": "I4/mcm", "property": "relaxed structure and formation energy", "method": {"name": "r²SCAN", "program": "dft", "known_error": "On alloys and other crystals with few anions or none in our tests, it missed measured formation enthalpies by 0.05 eV per atom and volumes by 1.5% on average. Its competing phases and elements may have used any of our builds. Put on one zero, their energies agreed within 0.13 meV per atom in nine of ten, but about one magnetic run in fifty ended in another state."}, "notes": ["A learned potential took the relaxation's first steps, and DFT finished it. No distortion of lower symmetry was looked for, except any that an order of spins or orbitals brings, so the crystal may be unstable against one.", "The values with spin–orbit coupling rest on a further run, with no atom moved and the spins started along c. All the others leave it out.", "The hull is built from a list of measured and predicted phases of these elements, in the same method. Most of those were relaxed by a learned potential and then loosely by DFT, which in a few left the potential's cell as it was.", "In our tests the cohesive energies of 22 transition metals missed by 0.4 eV per atom on average, and a compound carries its elements' errors in proportion.", "The states at the Fermi level are averaged over about 0.1 eV.", "The formation energy is relative to bcc Nb, bcc Mo and grey Sn.", "Our list of phases has no other structure of this formula, so none was compared.", "r²SCAN puts grey tin, the reference for Sn, about 0.1 eV per atom too far below white tin, the metal (against the real difference in Mehl et al., arXiv:2010.07168). So a metal's formation energy can be about 0.1 eV too high for each Sn atom, as our fit to measured intermetallics also finds, with a wide scatter. That changes its energy above the hull only where elemental Sn is a competing phase.", "r²SCAN can give a metal moments that are too large, or that the real one lacks, and can choose the wrong order."], "values": {"formation_energy_eV_per_atom": 0.017, "energy_above_hull_meV_per_atom": 79, "cohesive_energy_eV_per_atom": 4.17, "band_gap_eV": 0.0, "states_at_fermi_level_per_eV_per_atom": 0.21, "unenhanced_sommerfeld_coefficient_mJ_per_K2_per_mol_of_atoms": 0.49, "density_g_per_cm3": 8.36, "volume_Å3_per_atom": 21.97, "magnetic_order": "antiferromagnetic", "kind_of_order_is_decided_in_this_method": true, "net_moment_μB_per_formula_unit": 0.0, "formation_energy_with_spin_orbit_eV_per_atom": 0.018, "band_gap_with_spin_orbit_eV": 0.0, "states_at_fermi_level_with_spin_orbit_per_eV_per_atom": 0.2, "dimensions_of_bonding": 3, "is_polar": false, "nearest_neighbours_Å": {"Nb–Mo": 2.81, "Mo–Sn": 2.9}, "neighbours": {"Nb": "2 Mo at 2.81 Å and 8 Sn at 3.01 Å", "Mo": "2 Nb at 2.81 Å and 8 Sn at 2.90 Å", "Sn": "2 Mo at 2.90 Å, 5 Sn at 2.95 to 3.33 Å and 2 Nb at 3.01 Å"}, "lowest_mixture_of_other_formulas": [{"formula": "Sn", "share_of_atoms": 0.586}, {"formula": "Nb2MoSn", "space_group": "P4_2/mmc", "share_of_atoms": 0.322, "formation_energy_eV_per_atom": -0.186, "structure_is_by_analogy": true}, {"formula": "NbMo15", "space_group": "Pm-3m", "share_of_atoms": 0.092, "formation_energy_eV_per_atom": -0.026, "structure_is_by_analogy": true}], "energy_above_that_mixture_meV_per_atom": 79}, "structure": {"cell": {"a": 6.846, "c": 11.25}, "sites": [["Nb", "4c", 0, 0, 0], ["Mo", "4a", 0, 0, 0.25], ["Sn", "16l", 0.1525, 0.6525, 0.135]], "relaxed_in": "r²SCAN", "before_relaxation": {"source": "a calculated one from the Alexandria database", "space_group": "I4/mcm", "cell": {"a": 6.854, "c": 11.323}, "sites": [["Nb", "4c", 0, 0, 0], ["Mo", "4a", 0, 0, 0.25], ["Sn", "16l", 0.1549, 0.6549, 0.1346]]}}, "notes_on_the_results": {"notes": ["Its electrons could fill whole bands, but these overlap the next by at least 0.78 eV."]}, "run_times": {"relaxation_and_ground_state": ["The learned potential PET-MAD, first guess at the structure, which DFT may not use (12 atoms): 11 s on 4 vCPUs (AMD EPYC).", "r²SCAN single point, 4 runs (12 atoms): from 14 s (200 k-points, light settings) to 27 s (6×6×6 k-mesh, spin-polarised, light settings) on 4 vCPUs (Intel Xeon), summing to 83 s.", "r²SCAN single point, 8 runs (spin-polarised): from 14 s (12 atoms, 200 k-points, light settings) to 79 s (24 atoms, 108 k-points, light settings) on 16 vCPUs (Intel Xeon), summing to 3.9 min.", "r²SCAN relaxation (12 atoms, 144 k-points, spin-polarised, 5 steps): 20 s on 16 vCPUs (Intel Xeon).", "r²SCAN single point with band energies (24 atoms, 150 k-points, bands at 63 k-points, spin-polarised): 91 s on 16 vCPUs (Intel Xeon).", "r²SCAN single point with density of states (24 atoms, 75 k-points, 600-point k-mesh for the density of states, spin-polarised): 53 s on 16 vCPUs (Intel Xeon).", "r²SCAN+SOC single point with density of states (24 atoms, 75 k-points, 600-point k-mesh for the density of states): 3.4 min on 16 vCPUs (Intel Xeon).", "Together these used 2.8 vCPU-hours."]}}